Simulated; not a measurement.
{"layers_of": "SiH3", "formula": "SiH3", "series": "Only the coverage changes.", "face": "Ru(0001)", "about": "Part of a network of reactions for the thermal atomic layer deposition of Ru on itself. The slab was cut from the crystal at rev-vdW-DF2's lattice (a = 2.711, c = 4.276 Å), and is 6.4 Å thick, with its lowest 50% of atoms held. In rev-vdW-DF2's tests of this slab with Cl, CO and an adatom, a finer k-mesh than the energies' moved an energy of adsorption by up to 0.01 eV (0.5%), a wider cell (where the site was the same) by 0.01 eV (0.6%), and more held layers by 0.07 eV (3.3%), where the percentages are of those energies' mean size.", "method": "Plane-wave PAW DFT in our DFT code. rev-vdW-DF2 made the structures and vibrations, from starts that learned potentials proposed, and r²SCAN+rVV10, optB88-vdW and RPBE are single points on those structures. optB88-vdW is close kin to rev-vdW-DF2, so their agreement shows little. RPBE has no dispersion, so it binds large fragments too weakly, to the slab and to each other. A star marks what is adsorbed. Energies are electronic, with no zero-point energy unless they say so. PET-MAD ran with D3 dispersion. The slab is Ru64, with its lowest 32 atoms held, in a cell of 1.02 nm² by 22.5 Å, with a dipole correction. Its k-mesh is 2×2 shifted for structures and 3×3 shifted for energies, which are extrapolated from a Gaussian smearing of 0.2 eV. Each energy had a search for lower electronic states. rev-vdW-DF2's also tested for a magnet, and the other methods have spin only where it found one. Each layer is the lowest that was found with every copy whole and touching the slab, and with no atom of the slab over about 1.8 Å from its site. It has to repeat with the cell, so an order that doesn't fit is missed. Copies may not come within bonding distance, of about 1.25 single bonds, except by metal, Si or B atoms, or as bare P. Nothing here tests a layer against breaking up, or against a compound of the film.", "known_errors": ["Against 9 binding energies of H, O and small molecules on Ru, Rh and Ir, derived from measurements, the mean absolute error was 0.33 eV (29% of the mean size) in rev-vdW-DF2, 0.49 (43%) in r²SCAN+rVV10, 0.33 (29%) in optB88-vdW and 0.29 (25%) in RPBE. In rev-vdW-DF2, all of them were too strong. RPBE's error is mostly that of NH₃ and two alkanes, which it binds too weakly or not at all. In rev-vdW-DF2, 7 differences between them of over 0.2 eV (0.61 on average) were 25% off, and 100% had the right sign. So rev-vdW-DF2 missed our pass mark (0.2 eV and 25%, with differences under 50% off and 85% right in sign). Trends between faces are barely tested. No measured case had a halogen, a precursor or a large ligand, or was on Mo or a compound.", "Against the 7 densest layers seen in vacuum on Ru and Rh, the mean absolute error was 0.10 of a layer (17% of the mean size) in rev-vdW-DF2, 0.14 (23%) in r²SCAN+rVV10, 0.10 (17%) in optB88-vdW and 0.08 (14%) in RPBE. Ours end where one more molecule binds by under 30 kT, partly at assumed temperatures, and Cl's and Br's were 56% and 31% too dense in rev-vdW-DF2, though slow sticking may limit the measured ones. Against 2 measured falls of binding with coverage on Ru, the mean absolute error was 0.18 eV (41% of the mean size) in rev-vdW-DF2, 0.15 (34%) in r²SCAN+rVV10, 0.18 (40%) in optB88-vdW and 0.07 (16%) in RPBE. So rev-vdW-DF2 met our pass mark (20% in the layers, and 0.2 eV and 50% in the falls). No measured case was of a large ligand, or on Mo or a compound.", "For 42 random fragments and faces, a search twice as long from another seed differed by 0.010 eV a copy on average over 216 counts (4% of their mean change with coverage), and 0.24 at worst, where no atom of the slab had moved by over 0.8 Å. Where one had, it was 0.037 eV a copy on average over 69 counts (11% of their mean change with coverage), and 0.23 at worst.", "In 54 random cases with no spin in the narrower cells, VASP's r²SCAN+rVV10 gave the changes in a copy's mean energy with coverage within 0.011 eV of this program's on average (2.4% of their mean size), and 0.05 eV at worst."], "search": "At each count the learned potential PET-MAD began 64 to 96 relaxations, of ordered and random arrangements and of changes to the lowest. Another learned potential also ranked the lowest, with short anneals. DFT relaxed up to 4 of each count, and a lower one may exist.", "reaction": "SiH4(g) → SiH3* + 0.5 H2(g)", "how_to_read": "A further copy's energy is the mean for those added since the row before. Structures have z from the clean slab's highest atom, and leave out H. Distances between copies leave out H. Only the last listed copy vibrates, with everything else still, and it needn't be a typical one.", "clean_face_in_rev-vdW-DF2": {"sides_Å": [[10.84, 0.0], [-5.42, 9.39]], "repeats_of_its_smallest_cell": 16, "work_function_eV": 5.3, "highest_atoms_Å": "Ru 0.01 1.56 -2.06; Ru -1.35 3.91 -2.06; Ru -2.70 6.26 -2.06; Ru -4.06 8.60 -2.06; Ru 2.72 1.56 -2.06; Ru 1.36 3.91 -2.06; Ru 0.01 6.26 -2.06; Ru -1.35 8.60 -2.06; Ru 5.43 1.56 -2.06; Ru 4.07 3.91 -2.06; Ru 2.72 6.26 -2.06; Ru 1.36 8.60 -2.06; Ru 8.14 1.56 -2.06; Ru 6.78 3.91 -2.06; Ru 5.43 6.26 -2.06; Ru 4.07 8.60 -2.06; Ru 1.36 0.78 0.00; Ru 0.00 3.13 0.00; Ru -1.35 5.48 0.00; Ru -2.71 7.82 0.00; Ru 4.07 0.78 0.00; Ru 2.71 3.13 0.00; Ru 1.36 5.48 0.00; Ru 0.00 7.82 0.00; Ru 6.78 0.78 0.00; Ru 5.42 3.13 0.00; Ru 4.07 5.48 0.00; Ru 2.71 7.82 0.00; Ru 9.49 0.78 0.00; Ru 8.13 3.13 0.00; Ru 6.78 5.48 0.00; Ru 5.42 7.82 0.00"}, "layers": [{"copies": 1, "per_nm²": 1.0, "each_further_copy_eV": {"rev-vdW-DF2": -2.6, "r²SCAN+rVV10": -2.98, "optB88-vdW": -2.37, "RPBE": -1.96, "range": "1.02 eV, 41% of their mean size (0.61 eV without RPBE)", "signs": "agree"}, "in_rev-vdW-DF2": {"copies_by_their_bonds": {"H to 1 Ru (×2); Si to 3 Ru": 1}, "bonds_to_the_slab_Å": {"H–Ru": "1.69", "Si–Ru": "2.35 to 2.39"}, "mean_bader_charge_e": 0.23, "work_function_eV": 5.05, "largest_move_of_a_slab_atom_Å": 0.11, "the_last_copy's_wavenumbers_cm-1": "199 205 330 366 377 464 494 662 703 1731 1734 2140", "structure_Å": "Si 5.48 6.22 1.78"}}, {"copies": 2, "per_nm²": 2.0, "each_further_copy_eV": {"rev-vdW-DF2": -2.58, "r²SCAN+rVV10": -2.98, "optB88-vdW": -2.32, "RPBE": -1.91, "range": "1.07 eV, 44% of their mean size (0.66 eV without RPBE)", "signs": "agree"}, "mean_of_all_copies_eV": {"rev-vdW-DF2": -2.59, "r²SCAN+rVV10": -2.98, "optB88-vdW": -2.35, "RPBE": -1.93}, "in_rev-vdW-DF2": {"copies_by_their_bonds": {"H to 1 Ru (×2); Si to 3 Ru": 2}, "bonds_to_the_slab_Å": {"H–Ru": "1.68 to 1.71", "Si–Ru": "2.33 to 2.39"}, "to_the_nearest_other_copy_Å": "3.15", "mean_bader_charge_e": 0.26, "work_function_eV": 4.74, "largest_move_of_a_slab_atom_Å": 0.12, "the_last_copy's_wavenumbers_cm-1": "195 214 300 342 357 431 472 648 688 1753 1754 2137", "structure_Å": "Si 2.72 9.39 1.82; Si 0.03 1.58 1.78"}}, {"copies": 3, "per_nm²": 2.9, "each_further_copy_eV": {"rev-vdW-DF2": -2.31, "r²SCAN+rVV10": -2.65, "optB88-vdW": -2.1, "RPBE": -1.62, "range": "1.03 eV, 47% of their mean size (0.55 eV without RPBE)", "signs": "agree"}, "mean_of_all_copies_eV": {"rev-vdW-DF2": -2.5, "r²SCAN+rVV10": -2.87, "optB88-vdW": -2.26, "RPBE": -1.83}, "in_rev-vdW-DF2": {"copies_by_their_bonds": {"H to 1 Ru (×2); Si to 3 Ru": 3}, "bonds_to_the_slab_Å": {"H–Ru": "1.70 to 1.71", "Si–Ru": "2.33 to 2.41"}, "to_the_nearest_other_copy_Å": "3.12 to 5.42", "mean_bader_charge_e": 0.2, "work_function_eV": 4.56, "largest_move_of_a_slab_atom_Å": 0.1, "the_last_copy's_wavenumbers_cm-1": "189 216 353 377 382 551 563 780 807 1658 1659 2137", "structure_Å": "Si 2.82 6.20 1.79; Si 0.02 1.56 1.79; Si -2.70 9.38 1.82"}}, {"copies": 4, "per_nm²": 3.9, "each_further_copy_eV": {"rev-vdW-DF2": -2.38, "r²SCAN+rVV10": -2.75, "optB88-vdW": -2.1, "RPBE": -1.57, "range": "1.18 eV, 54% of their mean size (0.65 eV without RPBE)", "signs": "agree"}, "mean_of_all_copies_eV": {"rev-vdW-DF2": -2.47, "r²SCAN+rVV10": -2.84, "optB88-vdW": -2.22, "RPBE": -1.76}, "in_rev-vdW-DF2": {"copies_by_their_bonds": {"H to 1 Ru (×2); Si to 3 Ru": 4}, "bonds_to_the_slab_Å": {"H–Ru": "1.68 to 1.73", "Si–Ru": "2.31 to 2.43"}, "to_the_nearest_other_copy_Å": "3.10 to 4.26", "mean_bader_charge_e": 0.27, "work_function_eV": 4.43, "largest_move_of_a_slab_atom_Å": 0.29, "the_last_copy's_wavenumbers_cm-1": "206 222 365 441 448 477 530 647 715 1736 1745 2127", "structure_Å": "Si -0.23 6.39 1.80; Si -3.91 8.52 1.82; Si 2.90 6.38 1.80; Si 1.35 3.69 1.80"}}, {"copies": 5, "per_nm²": 4.9, "each_further_copy_eV": {"rev-vdW-DF2": -2.11, "r²SCAN+rVV10": -2.4, "optB88-vdW": -1.9, "RPBE": -1.35, "range": "1.05 eV, 54% of their mean size (0.50 eV without RPBE)", "signs": "agree"}, "mean_of_all_copies_eV": {"rev-vdW-DF2": -2.4, "r²SCAN+rVV10": -2.75, "optB88-vdW": -2.16, "RPBE": -1.68}, "in_rev-vdW-DF2": {"copies_by_their_bonds": {"H to 1 Ru (×2); Si to 3 Ru": 5}, "bonds_to_the_slab_Å": {"H–Ru": "1.69 to 1.73", "Si–Ru": "2.32 to 2.44"}, "to_the_nearest_other_copy_Å": "2.82 to 4.53", "contacts_of_bonding_length_between_copies": {"Si–Si": 2}, "mean_bader_charge_e": 0.19, "work_function_eV": 4.3, "largest_move_of_a_slab_atom_Å": 0.13, "the_last_copy's_wavenumbers_cm-1": "191 215 352 473 518 558 564 818 1065 1583 1646 2097", "structure_Å": "Si 0.03 6.37 1.81; Si 1.46 3.90 1.81; Si 6.76 3.97 1.81; Si 8.17 1.53 1.80; Si -3.98 8.50 1.79"}}, {"copies": 6, "per_nm²": 5.9, "each_further_copy_eV": {"rev-vdW-DF2": -1.99, "r²SCAN+rVV10": -2.31, "optB88-vdW": -1.72, "RPBE": -1.15, "range": "1.16 eV, 65% of their mean size (0.59 eV without RPBE)", "signs": "agree"}, "mean_of_all_copies_eV": {"rev-vdW-DF2": -2.33, "r²SCAN+rVV10": -2.68, "optB88-vdW": -2.09, "RPBE": -1.59}, "in_rev-vdW-DF2": {"copies_by_their_bonds": {"H to 1 Ru (×2); Si to 3 Ru": 6}, "bonds_to_the_slab_Å": {"H–Ru": "1.70 to 1.73", "Si–Ru": "2.33 to 2.43"}, "to_the_nearest_other_copy_Å": "2.78 to 2.79", "contacts_of_bonding_length_between_copies": {"Si–Si": 3}, "mean_bader_charge_e": 0.2, "work_function_eV": 4.18, "largest_move_of_a_slab_atom_Å": 0.11, "the_last_copy's_wavenumbers_cm-1": "191 262 361 408 509 565 598 958 978 1623 1678 2108", "structure_Å": "Si 2.73 6.20 1.80; Si -0.05 6.20 1.81; Si -4.13 8.62 1.80; Si 8.21 1.55 1.81; Si 6.82 3.96 1.80; Si 2.69 1.64 1.81"}}, {"copies": 7, "per_nm²": 6.9, "each_further_copy_eV": {"rev-vdW-DF2": -0.49, "r²SCAN+rVV10": -0.5, "optB88-vdW": -0.42, "RPBE": 0.32, "range": "0.82 eV, 190% of their mean size (0.08 eV without RPBE)", "signs": "differ, but only by RPBE's"}, "mean_of_all_copies_eV": {"rev-vdW-DF2": -2.07, "r²SCAN+rVV10": -2.37, "optB88-vdW": -1.85, "RPBE": -1.32}, "in_rev-vdW-DF2": {"copies_by_their_bonds": {"H to 1 Ru (×2); Si to 3 Ru": 6, "Si to 1 Ru": 1}, "bonds_to_the_slab_Å": {"H–Ru": "1.70 to 1.74", "Si–Ru": "2.33 to 2.48"}, "to_the_nearest_other_copy_Å": "2.79 to 3.23", "contacts_of_bonding_length_between_copies": {"Si–Si": 3}, "mean_bader_charge_e": 0.18, "work_function_eV": 4.48, "largest_move_of_a_slab_atom_Å": 0.11, "the_last_copy_is_bonded": "H to 1 Ru (×2); Si to 3 Ru", "the_last_copy's_wavenumbers_cm-1": "198 263 356 501 531 566 603 1039 1096 1575 1665 2111", "structure_Å": "Si 5.50 1.59 1.81; Si -4.00 8.62 1.80; Si -1.38 3.85 1.80; Si 4.03 3.96 1.80; Si 4.05 8.52 1.81; Si 6.77 5.48 2.57; Si -0.06 6.32 1.81"}}, {"copies": 8, "per_nm²": 7.9, "each_further_copy_eV": {"rev-vdW-DF2": 1.23, "r²SCAN+rVV10": 1.26, "optB88-vdW": 1.3, "RPBE": 1.71, "range": "0.48 eV, 35% of their mean size (0.07 eV without RPBE)", "signs": "agree"}, "mean_of_all_copies_eV": {"rev-vdW-DF2": -1.65, "r²SCAN+rVV10": -1.91, "optB88-vdW": -1.45, "RPBE": -0.94}, "in_rev-vdW-DF2": {"copies_by_their_bonds": {"H to 1 Ru (×2); Si to 3 Ru": 6, "Si to 1 Ru": 2}, "bonds_to_the_slab_Å": {"H–Ru": "1.66 to 1.74", "Si–Ru": "2.32 to 2.55"}, "to_the_nearest_other_copy_Å": "2.65 to 3.00", "contacts_of_bonding_length_between_copies": {"Si–Si": 4}, "mean_bader_charge_e": 0.18, "work_function_eV": 4.61, "largest_move_of_a_slab_atom_Å": 0.68, "the_last_copy_is_bonded": "Si to 1 Ru", "the_last_copy's_wavenumbers_cm-1": "179 185 237 480 536 553 886 921 951 2045 2061 2071", "structure_Å": "Si 2.73 6.22 1.80; Si -4.05 8.16 1.83; Si 4.04 2.42 1.79; Si -0.05 6.24 1.79; Si 6.78 2.30 1.84; Si -0.48 1.86 1.84; Si 6.68 5.25 2.56; Si 1.65 1.06 3.20"}}], "denser_layers": "The search stopped once further copies bound over 3.5 eV more weakly than a lone one on PET-MAD. Beyond 7 in the cell further copies bind over 3.5 eV more weakly than a lone one in rev-vdW-DF2, so those rows are forced packings. A real layer may saturate well before that.", "lower_structures": ["In rev-vdW-DF2, with 2 in the cell, a start in which a copy broke up ended 0.40 eV a cell lower, so that layer is at best metastable.", "In rev-vdW-DF2, with 3 in the cell, a start in which a copy broke up ended 0.43 eV a cell lower, so that layer is at best metastable.", "In rev-vdW-DF2, with 4 in the cell, a start in which a copy broke up ended 0.44 eV a cell lower, so that layer is at best metastable.", "In rev-vdW-DF2, with 5 in the cell, a start in which a copy broke up ended 0.36 eV a cell lower, so that layer is at best metastable."], "whether_the_methods_agree_on_further_copies": {"margin_eV": 0.05, "on_each_member's_sign": {"agree": 7, "disagree": 1}, "on_each_pair's_order": {"agree": 26, "disagree": 1, "too_close_to_tell": 1}}, "run_times": ["a search for a fragment's layers with the learned potential PET-MAD (96 atoms): 1,014 s on 16 vCPUs (AMD EPYC).", "anneals by molecular dynamics, and relaxations with a learned potential, and not DFT, 8 runs (68 to 96 atoms): 73 to 94 s each on one shared H100.", "relaxations with a learned potential, and not DFT, 8 runs (68 to 96 atoms): 1 to 2 s each on one shared H100.", "rev-vdW-DF2 relaxation of a slab in our DFT code, 32 runs (64 to 96 atoms): 27 to 112 s each on 16 vCPUs (AMD EPYC).", "rev-vdW-DF2 single point on a slab in our DFT code, with a search for lower electronic states, 10 runs (64 to 96 atoms): 16 to 310 s each on 16 vCPUs (AMD EPYC).", "r²SCAN+rVV10 single point on a slab in our DFT code, with a search for lower electronic states, 9 runs (64 to 96 atoms): 89 to 156 s each on 16 vCPUs (AMD EPYC).", "optB88-vdW single point on a slab in our DFT code, with a search for lower electronic states, 9 runs (64 to 96 atoms): 32 to 46 s each on 16 vCPUs (AMD EPYC).", "RPBE single point on a slab in our DFT code, with a search for lower electronic states, 9 runs (64 to 96 atoms): 24 to 34 s each on 16 vCPUs (AMD EPYC).", "rev-vdW-DF2 force constants of an adsorbate by finite differences in our DFT code, 8 runs (68 to 96 atoms): 193 to 327 s each on 16 vCPUs (AMD EPYC)."]}